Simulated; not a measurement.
{"formula": "TiRhIrIn", "space_group": "F-43m", "property": "optical response and colour of a metal", "method": {"name": "r²SCAN", "program": "dft", "known_error": "In our tests on 21 metals, its reflectance near 633 nm missed the measured one by 4 percentage points in the median, but by 19 to 28 in copper, TiN and AuAl₂, and in an earlier test by 38 in VN."}, "notes": ["The spectrum is that of independent particles, without local fields or spin–orbit coupling. The free electrons' damping isn't calculated, but taken as 0.1 eV. The transitions between bands are smeared by 0.1 eV, and their lifetimes, which would smooth peaks and dips, are left out.", "A reflectance is a flat surface's at normal incidence, and the colour is that of its mirror reflection in daylight. They and ε are means over polarisations. The film is free-standing and has that mean ε, and the sunlight is AM1.5G. The sphere is far smaller than the wavelength, and a value for a range is a mean over photon energy. The dip is the lowest clear local minimum from 390 to 750 nm, and its place is only rough.", "These are the figures of the magnetic order that is given, and can change much with that order. The plasma energy and colour can be far off if the moments are false.", "The lowest plasmon is taken as the first energy at which ε₁ rises through zero with an ε₂ under 2, or under 5 if that zero is sharp. The strongest peak of energy loss can lie far higher. Over 8 eV ε₁ often grazes zero, so the plasmon can be many eV wide, and another zero could have counted. Its energy hasn't been tested against measurement.", "The remaining notes are on the crystal's structure and ground state.", "The magnetic orders were compared without spin–orbit coupling, which is strong on Rh, and can change which is lowest."], "caution": "The crystal's structure or ground state is in some doubt; see the notes after the results.", "values": {"unscreened_plasma_energy_of_free_electrons_eV": 3.08, "lowest_plasmon_eV": 13.99, "interband_onset_eV": null, "reflectance_percent": {"450 nm": 51, "550 nm": 45, "633 nm": 50, "650 nm": 51}, "permittivity_at_633_nm": {"ε1": 9.6, "ε2": 22}, "dip_in_reflectance": {"wavelength_nm": 520, "reflectance_percent": 43}, "interband_ε2": {"0.5 eV": 46, "0.75 eV": 34, "1 eV": 19, "1.25 eV": 16, "1.5 eV": 19, "2 eV": 21, "3 eV": 29, "5 eV": 9.0}, "colour_CIELAB": {"L*": 74, "a*": 7, "b*": -4, "C*": 8}, "sunlight_absorbed_by_an_opaque_piece_percent": 49, "daylight_through_a_10_nm_film_percent": 24, "absorption_of_a_small_sphere_in_water_um2_per_um3": {"400 to 700 nm": 8.0, "700 to 1350 nm": 4.4}, "mean_interband_ε2_from_800_to_2500_nm": 25}, "structure": {"cell": {"a": 6.31}, "sites": [["Ti", "4a", 0, 0, 0], ["Rh", "4c", 0.25, 0.25, 0.25], ["Ir", "4d", 0.75, 0.75, 0.75], ["In", "4b", 0.5, 0.5, 0.5]], "relaxed_in": "r²SCAN", "starting_structure": "a calculated one from the Alexandria database"}, "ground_state": {"method": "r²SCAN", "program": "dft", "energy_above_hull_meV_per_atom": 70, "magnetic_order": "ferromagnetic"}, "notes_on_the_results": {"notes": ["The mean ε₁ first rises through zero at 0.90 eV, but with an ε₂ of 25 that is too damped to count as a plasmon. The lowest zero that is sharp, or has little loss, is the plasmon at 13.99 eV.", "Up to 8 eV, the mean ε₂ of the transitions between bands has local peaks of 24 at 1.8 eV and 29 at 3.1 eV. It is already over 1 at 0.3 eV, the lowest energy that is looked at, so no onset is given. A clear window, in which it stays under 1 just above the plasmon, is looked for only where the plasmon lies under 5 eV.", "Between 0.5 and 5 eV, a small sphere of it in water absorbs with its most prominent peak at 2.24 eV, where its cross-section for each volume is 9.7 μm² per μm³ and ε is 8.0 + 17i. By 5 eV that cross-section has risen further, to 58. The sphere's plasmon needs ε₁ near −3.5 and a small ε₂.", "The remaining notes are on the crystal's structure and ground state.", "DFT often gives a metal weak moments that the real one lacks, so this one's may not be real."]}, "run_times": {"this_property": ["r²SCAN single point with independent-particle optics (4 atoms, 3,456 k-points, 66 bands, k·p interpolation between the k-points, spin-polarised): 86 s on 4 vCPUs (Intel Xeon)."]}}